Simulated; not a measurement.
{"formula": "Sc6Cu2Ga", "space_group": "Immm", "property": "relaxed structure and formation energy", "method": {"name": "r²SCAN", "program": "dft", "known_error": "On alloys and other crystals with few anions or none in our tests, it missed measured formation enthalpies by 0.05 eV per atom and volumes by 1.5% on average. Its competing phases and elements may have used any of our builds. Put on one zero, their energies agreed within 0.13 meV per atom in nine of ten, but about one magnetic run in fifty ended in another state."}, "notes": ["A learned potential took the relaxation's first steps, and DFT finished it. No distortion of lower symmetry was looked for, except any that an order of spins or orbitals brings, so the crystal may be unstable against one.", "The hull is built from a list of measured and predicted phases of these elements, in the same method. Most of those were relaxed by a learned potential and then loosely by DFT, which in a few left the potential's cell as it was.", "In our tests the cohesive energies of 22 transition metals missed by 0.4 eV per atom on average, and a compound carries its elements' errors in proportion.", "The states at the Fermi level are averaged over about 0.1 eV.", "A label such as Sc1 counts that element's sites, in the structure's order.", "The formation energy is relative to hcp Sc (ferromagnetic in r²SCAN, unlike the real metal; the moments lower that metal by about 40 meV per Sc atom), fcc Cu and α-Ga.", "Our list of phases has no other structure of this formula, so none was compared."], "caution": "Some of these results are doubtful; see the notes after them.", "structure": {"cell": {"a": 8.872, "b": 8.946, "c": 9.205}, "sites": [["Sc", "8l", 0, 0.2126, 0.1773], ["Sc", "8m", 0.2975, 0, 0.237], ["Sc", "8n", 0.3181, 0.2779, 0], ["Cu", "4e", 0.1405, 0, 0], ["Cu", "4i", 0, 0, 0.3712], ["Ga", "2b", 0, 0.5, 0.5], ["Ga", "2d", 0.5, 0, 0.5]], "relaxed_in": "r²SCAN", "before_relaxation": {"source": "a calculated one from the Alexandria database", "space_group": "Immm", "cell": {"a": 8.854, "b": 9.024, "c": 9.221}, "sites": [["Sc", "8l", 0, 0.2162, 0.1777], ["Sc", "8m", 0.2968, 0, 0.2403], ["Sc", "8n", 0.3185, 0.2744, 0], ["Cu", "4e", 0.1415, 0, 0], ["Cu", "4i", 0, 0, 0.3703], ["Ga", "2b", 0, 0.5, 0.5], ["Ga", "2d", 0.5, 0, 0.5]]}}, "values": {"formation_energy_eV_per_atom": -0.282, "energy_above_hull_meV_per_atom": 37, "cohesive_energy_eV_per_atom": 4.15, "band_gap_eV": 0.0, "states_at_fermi_level_per_eV_per_atom": 0.83, "unenhanced_sommerfeld_coefficient_mJ_per_K2_per_mol_of_atoms": 1.95, "density_g_per_cm3": 4.24, "volume_Å3_per_atom": 20.29, "magnetic_order": "ferromagnetic", "kind_of_order_is_decided_in_this_method": false, "net_moment_μB_per_formula_unit": 0.38, "dimensions_of_bonding": 3, "is_polar": false, "nearest_neighbours_Å": {"Cu–Cu": 2.37, "Sc–Cu": 2.59, "Sc–Ga": 2.83}, "neighbours": {"Sc1": "3 Cu (1 at 2.61 and 2 at 2.80 Å), 1 Ga at 3.05 Å and 9 Sc at 3.23 to 3.38 Å", "Sc2": "2 Cu at 2.59 and 2.91 Å, 2 Ga at 2.83 and 3.01 Å and 9 Sc at 3.23 to 3.59 Å", "Sc3": "3 Cu (2 at 2.82 and 1 at 2.94 Å), 2 Ga at 2.96 and 3.45 Å and 9 Sc at 3.23 to 3.38 Å", "Cu1": "1 Cu at 2.49 Å, 8 Sc (2 at 2.59, 4 at 2.80 and 2 at 2.94 Å) and 1 Ga at 3.19 Å", "Cu2": "1 Cu at 2.37 Å and 8 Sc (2 at 2.61, 4 at 2.82 and 2 at 2.91 Å)", "Ga1": "8 Sc (4 at 2.83 and 4 at 2.96 Å) and 2 Cu at 3.19 Å", "Ga2": "12 Sc (4 at 3.01, 4 at 3.05 and 4 at 3.45 Å) [icosahedron]"}, "lowest_mixture_of_other_formulas": [{"formula": "Sc2Cu", "space_group": "Pnma", "share_of_atoms": 0.667, "formation_energy_eV_per_atom": -0.205, "structure_is_by_analogy": true}, {"formula": "Sc2Ga", "space_group": "P6_3/mmc", "share_of_atoms": 0.333, "formation_energy_eV_per_atom": -0.543, "structure_is_by_analogy": true}], "energy_above_that_mixture_meV_per_atom": 37}, "notes_on_the_results": {"notes": ["The relaxed crystal is itself among the listed phases, one from Alexandria.", "The magnetic order is undecided, since the lowest states are too close to rank with confidence. DFT often gives a metal weak moments that the real one lacks, so this one's may not be real."]}, "run_times": {"relaxation_and_ground_state": ["The learned potential PET-MAD, first guess at the structure, which DFT may not use (18 atoms): 11 s on 4 vCPUs (AMD EPYC).", "r²SCAN single point, 2 runs (18 atoms): 20 s (5×5×5 k-mesh, light settings) and 40 s (3×3×3 k-mesh, spin-polarised) on 4 vCPUs (AMD EPYC).", "r²SCAN single point, 9 runs (18 atoms): from 11 s to 2.3 min (both of those: 5×5×5 k-mesh, spin-polarised, light settings) on 16 vCPUs, summing to 7.7 min.", "r²SCAN relaxation (18 atoms, 108 k-points, spin-polarised, 5 steps): 90 s on 16 vCPUs (Intel Xeon).", "r²SCAN single point with band energies (18 atoms, 256 k-points, bands at 102 k-points, spin-polarised): 56 s on 16 vCPUs (AMD EPYC).", "Together these used 2.8 vCPU-hours."]}}